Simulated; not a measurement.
{"formula": "Sr2Au3ZnSn4", "space_group": "P-4m2", "property": "Bader charges", "method": {"name": "r²SCAN, with Bader's analysis of the density", "program": "our DFT code", "known_error": "In our tests on over 100 crystals, our DFT code's and VASP's mean charges of an element differed by 0.01 e in the median, and by about 0.3 e at most, in perchlorates, where our DFT code's match a calculation with all the electrons."}, "notes": ["Sites are numbered by element in the order of the structure's list, and are given only where an element's atoms differ by 0.05 e or more.", "A Bader charge is not an oxidation state: in a salt it's usually smaller, and in an alloy it also counts how the atoms share the space.", "Our own script averages the atoms' charges, and gives any maximum of the density on a bond between two like atoms of a non-metal or metalloid to those atoms.", "Electrons between the atoms, as in an electride, count as an atom's unless the density has a maximum there.", "The values leave out spin–orbit coupling."], "structure": {"cell": {"a": 4.607, "c": 11.694}, "sites": [["Sr", "2g", 0, 0.5, 0.243], ["Au", "1a", 0, 0, 0], ["Au", "2g", 0, 0.5, 0.6407], ["Zn", "1b", 0.5, 0.5, 0], ["Sn", "1c", 0.5, 0.5, 0.5], ["Sn", "1d", 0, 0, 0.5], ["Sn", "2g", 0, 0.5, 0.8698]], "relaxed_in": "r²SCAN", "starting_structure": "a calculated one from the Alexandria database"}, "values": {"mean_charges_e": {"Sr": 1.44, "Au": -1.1, "Zn": 0.03, "Sn": 0.1}, "charges_of_unlike_sites_e": {"Au1": -0.97, "Au2": -1.17, "Sn1": 0.27, "Sn2": 0.27, "Sn3": -0.07}, "mean_basin_volumes_Å3": {"Sr": 20.3, "Au": 28.8, "Zn": 18.8, "Sn": 25.6}}, "ground_state": {"method": "r²SCAN", "program": "our DFT code", "energy_above_hull_meV_per_atom": 0, "magnetic_order": "none"}, "run_times": {"this_property": ["Our DFT code, r²SCAN single point with Bader charges (10 atoms, 384 k-points): 37 s on 4 vCPUs (AMD EPYC)."]}}